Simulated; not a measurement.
{"formula": "VMoCr2", "space_group": "P4/mmm", "property": "relaxed structure and formation energy", "method": {"name": "r²SCAN", "program": "dft", "known_error": "On magnetic metals in our tests, it missed measured formation enthalpies by 0.08 eV per atom and volumes by 2% on average. Its competing phases and elements may have used any of our builds. Put on one zero, their energies agreed within 0.13 meV per atom in nine of ten, but about one magnetic run in fifty ended in another state."}, "notes": ["A learned potential took the relaxation's first steps, and DFT finished it. No distortion of lower symmetry was looked for, except any that an order of spins or orbitals brings, so the crystal may be unstable against one.", "The hull is built from a list of measured and predicted phases of these elements, in the same method. Most of those were relaxed by a learned potential and then loosely by DFT, which in a few left the potential's cell as it was.", "In our tests the cohesive energies of 22 transition metals missed by 0.4 eV per atom on average, and a compound carries its elements' errors in proportion.", "The states at the Fermi level are averaged over about 0.1 eV.", "The formation energy is relative to bcc V, bcc Mo and antiferromagnetic bcc Cr.", "Our list of phases has no other structure of this formula, so none was compared.", "r²SCAN puts the magnetic metals Cr, Fe and Co too low in energy beside many of their compounds, so one that has been made can seem unstable, most of all where that element is among its competing phases. In our tests, the formation energies of CoSb, Co₂P, Zr₂Co, HfCo₂, FeGe, FeSi and Cr₃Si lay about 0.1 to 0.2 eV per atom above measured ones, but those of Pt's alloys with Cr or Fe (CrPt₃, FePt, FePt₃ and Fe₃Pt) lay about as far below.", "r²SCAN can give a metal moments that are too large, or that the real one lacks, and can choose the wrong order."], "values": {"formation_energy_eV_per_atom": 0.059, "energy_above_hull_meV_per_atom": 124, "cohesive_energy_eV_per_atom": 4.26, "band_gap_eV": 0.0, "states_at_fermi_level_per_eV_per_atom": 0.44, "unenhanced_sommerfeld_coefficient_mJ_per_K2_per_mol_of_atoms": 1.04, "density_g_per_cm3": 7.87, "volume_Å3_per_atom": 13.24, "magnetic_order": "ferrimagnetic", "kind_of_order_is_decided_in_this_method": true, "net_moment_μB_per_formula_unit": 0.64, "dimensions_of_bonding": 3, "is_polar": false, "nearest_neighbours_Å": {"Mo–Cr": 2.58, "V–Cr": 2.58}, "neighbours": {"V": "8 Cr at 2.58 Å, 4 Mo at 2.98 Å and 2 V at 2.98 Å", "Mo": "8 Cr at 2.58 Å, 4 V at 2.98 Å and 2 Mo at 2.98 Å", "Cr": "4 V at 2.58 Å, 4 Mo at 2.58 Å and 6 Cr at 2.98 Å"}, "lowest_mixture_of_other_formulas": [{"formula": "VMo", "space_group": "Pm-3m", "share_of_atoms": 0.5, "formation_energy_eV_per_atom": -0.13, "structure_is_from": "OQMD"}, {"formula": "Cr", "share_of_atoms": 0.5}], "energy_above_that_mixture_meV_per_atom": 124}, "structure": {"cell": {"a": 4.212, "c": 2.985}, "sites": [["V", "1a", 0, 0, 0], ["Mo", "1c", 0.5, 0.5, 0], ["Cr", "2e", 0, 0.5, 0.5]], "relaxed_in": "r²SCAN", "before_relaxation": {"source": "a calculated one from the Alexandria database", "space_group": "P4/mmm", "cell": {"a": 4.2, "c": 2.974}, "sites": [["V", "1a", 0, 0, 0], ["Mo", "1c", 0.5, 0.5, 0], ["Cr", "2e", 0, 0.5, 0.5]]}}, "run_times": {"relaxation_and_ground_state": ["The learned potential PET-OMat, first guess at the structure, which DFT may not use (4 atoms): 6 s on 4 vCPUs (AMD EPYC).", "r²SCAN single point, 3 runs (4 atoms, spin-polarised): from 11 s (160 k-points) to 20 s (512 k-points, light settings) on 4 vCPUs (Intel Xeon), summing to 48 s.", "r²SCAN relaxation (4 atoms, 700 k-points, spin-polarised, 8 steps): 28 s on 4 vCPUs (Intel Xeon).", "r²SCAN relaxation (4 atoms, 3,872 k-points, spin-polarised, 5 steps): 18 s on 16 vCPUs (Intel Xeon).", "r²SCAN single point, 19 runs (light settings): from 6 s (4 atoms, 588 k-points, spin-polarised) to 25 s (8 atoms, 288 k-points, spin-polarised) on 4 vCPUs (Intel Xeon), summing to 4.0 min.", "r²SCAN single point with band energies (4 atoms, 3,872 k-points, bands at 354 k-points, spin-polarised): 13 s on 16 vCPUs (Intel Xeon).", "Together these used 30 vCPU-minutes."]}}